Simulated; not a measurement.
{"formula": "Ba4GeO", "space_group": "C2/c", "property": "plasma frequency and Fermi velocity", "method": {"name": "r²SCAN", "program": "The DFT code and BoltzTraP2 26.3.1", "known_error": "In our tests on 28 metals, its plasma frequencies missed the measured ones by 13% in the median and were mostly too high, most of all in the magnets Fe and FeSn, at 1.7 and 2.6 times the measured."}, "notes": ["BoltzTraP2 interpolated the bands from 319 irreducible k-points. The sums over the Fermi surface are at 300 K, without spin–orbit coupling. The plasma frequency is Drude's, unscreened. All electrons are taken to have one mean free path λ, which isn't calculated. Correlations that make electrons heavier are left out.", "These are the figures of the magnetic order that is given, and can change much with that order."], "caution": "Some of these results are doubtful; see the notes after them.", "values": {"plasma_frequency_eV": 0.28, "rms_fermi_velocity_1e5_m_per_s": 1.34, "resistivity_times_mean_free_path_1e-16_ohm_m2": 939, "lowest_plasma_frequency_eV": 0.17, "highest_plasma_frequency_eV": 0.4, "resistivity_times_mean_free_path_along_best_axis_1e-16_ohm_m2": 498, "resistivity_times_mean_free_path_along_worst_axis_1e-16_ohm_m2": null}, "structure": {"cell": {"a": 9.465, "b": 15.31, "c": 8.641, "beta": 121.94}, "sites": [["Ba", "8f", 0.1482, 0.2348, 0.1404], ["Ba", "8f", 0.2022, 0.044, 0.5117], ["Ge", "4e", 0, 0.871, 0.25], ["O", "4e", 0, 0.1372, 0.25]], "relaxed_in": "r²SCAN", "starting_structure": "a calculated one from the Alexandria database"}, "ground_state": {"method": "r²SCAN", "program": "dft", "energy_above_hull_meV_per_atom": null, "magnetic_order": "antiferromagnetic"}, "notes_on_the_results": {"notes": ["The plasma frequency is 0.40 eV at 6° from c, 0.20 at 6° from the normal to the bc plane and 0.17 along b, with a root mean square of 0.28. On their own k-mesh, these sums have 0.074 states per eV and atom at the Fermi level.", "The resistivity times λ is 498 × 10⁻¹⁶ Ω m² at 8° from c, 1500 at 8° from the normal to the bc plane and 2000 along b, with a harmonic mean of 939. A product of over 999 isn't given as a value, since it is only rough, and the k-mesh's noise can make it far too low.", "A plasma frequency under 0.2 eV may be mostly the k-mesh's noise.", "In this method it has few carriers, whose number rests on a slight overlap of the bands, so these figures are only rough.", "The remaining notes are on the crystal's structure and ground state.", "Each spin is spread over several atoms or lies between them. The spin density's absolute value adds up to 1.40 μB per formula unit, and the moments within atomic spheres, without their signs, to 0.09. The state that counts as parallel spins has a net moment of 1.73 μB per formula unit. DFT often gives a metal weak moments that the real one lacks, so this one's may not be real."]}, "run_times": {"this_property": ["r²SCAN single point with band energies (12 atoms, 192 k-points, bands at 48 k-points, spin-polarised): 5.5 min on 4 vCPUs (Intel Xeon).", "r²SCAN single point with band energies, 4 runs (12 atoms, 192 k-points, spin-polarised): from 2.6 min to 6.3 min (both of those: bands at 320 k-points) on 16 vCPUs (Intel Xeon), summing to 19 min.", "BoltzTraP2, band interpolation and Boltzmann transport, 3 runs (12 atoms, 8 bands): from 4 s (48 irreducible k-points) to 5 s (319 irreducible k-points) on 4 vCPUs (AMD EPYC), summing to 13 s.", "Together these used 5.3 vCPU-hours."]}}